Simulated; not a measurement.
{"formula": "K3Cr2P3S12", "space_group": "P2_1/c", "property": "a calculation that gave no result", "of": "relaxed structure and ground state", "method": {"name": "vdW-DF-cx", "program": "VASP 6.6.1", "in_general": "The crystal is relaxed with density functional theory in VASP, a plane-wave PAW code, using vdW-DF-cx, a nonlocal van der Waals functional, with spin. DFT starts from a learned potential's guess (PET-MAD or PET-OMat) where that lies near the starting structure, and from the starting structure too where the guess goes far. A few collinear magnetic orders are tried wherever a moment survives, and the relaxation keeps the starting symmetry unless such an order lowers it. All this is at 0 K, for perfectly ordered crystals, without zero-point energy, spin–orbit coupling or a Hubbard U. VASP gives the energies, forces and stresses, and our own optimiser moves the atoms and the cell, with the stress corrected for the finite cutoff."}, "notes": ["Its times may leave out other runs that it had begun."], "structure": {"relaxed_in": null, "starting_structure": "a measured one from the Crystallography Open Database", "before_relaxation": {"space_group": "P2_1/c", "cell": {"a": 9.733, "b": 12.061, "c": 19.311, "beta": 112.65}, "sites": [["K", "4e", 0.2, 0.1284, 0.203], ["K", "4e", 0.279, 0.0841, 0.551], ["K", "4e", 0.29, 0.1001, 0.886], ["Cr", "4e", 0.218, 0.7272, 0.781], ["Cr", "4e", 0.2227, 0.7207, 0.6046], ["P", "4e", 0.027, 0.1618, 0.354], ["P", "4e", 0.244, 0.7408, 0.462], ["P", "4e", 0.487, 0.6349, 0.746], ["S", "4e", 0.064, 0.6675, 0.665], ["S", "4e", 0.071, 0.628, 0.067], ["S", "4e", 0.091, 0.607, 0.253], ["S", "4e", 0.103, 0.668, 0.876], ["S", "4e", 0.115, 0.609, 0.474], ["S", "4e", 0.247, 0.1703, 0.387], ["S", "4e", 0.286, 0.123, 0.722], ["S", "4e", 0.358, 0.684, 0.399], ["S", "4e", 0.381, 0.56, 0.64], ["S", "4e", 0.383, 0.679, 0.062], ["S", "4e", 0.395, 0.703, 0.233], ["S", "4e", 0.411, 0.582, 0.832]]}}, "notes_on_the_results": {"notes": ["It was stopped before it finished."]}, "run_times": {"this_calculation": ["The learned potential PET-OMat, first guess at the structure, which DFT may not use (80 atoms): 22 s on 4 vCPUs (AMD EPYC).", "VASP, vdW-DF-cx single point, 10 runs (80 atoms): from 15 min (4 k-points, light settings) to 91 min (12 k-points, spin-polarised) on 32 vCPUs, summing to 6.1 h.", "The learned potential PET-OMat, finite-difference Hessian to precondition DFT's relaxation, 3 runs (80 atoms): 21 to 36 s each on 4 vCPUs, summing to 90 s.", "VASP, vdW-DF-cx relaxation, 3 runs (80 atoms, spin-polarised): from 61 min (4 k-points, 3 steps) to 5.0 h (2 k-points, 13 steps) on 32 vCPUs, summing to 11 h.", "VASP, vdW-DF-cx single point with band energies, unfinished (80 atoms, 12 k-points, spin-polarised): 10 h on 32 vCPUs (Intel Xeon).", "Together these used 864 vCPU-hours."]}}